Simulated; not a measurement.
{"series": "Binding of C₆H₁₅NO₃, to give M(II) with 1 × triethanolamine, at a net charge of +2", "what_changes": "the element M", "about": "These values are gathered from the members' own records, and the series may have further members that aren't given here. A pair of members is compared in the methods that have both. The methods disagree on it if two put it in opposite orders, each by more than any stated margin, and it's otherwise too close to tell if one is within that margin. Signs are counted likewise. A percentage is null where the mean size is within the margin. Agreement between methods doesn't show that they're right.", "quantities": [{"quantity": "log₁₀ K of binding, with 12 outer waters", "methods_and_checks": ["Single points in def2-TZVPD and SMD water, with any CCSD(T) in a local approximation (DLPNO) and near its basis limit, on B3LYP-D4's structures and vibrations of the lowest forms that a learned potential proposed, at 25 °C. Any CCSD(T) has ωB97M-V's outer waters. All methods share their arrangements, which scatter by about 6 kJ/mol a solute, so small differences between members may be chance. Against 553 binding constants that were measured, or follow from measured constants, ωB97M-V's values with 12 outer waters were 2.5 powers of ten off on average (50% of their mean size), with a mean error of +1.8. The other methods' average misses were: PBE0-D3(BJ) 3.3, r²SCAN-D4 2.9, CCSD(T) 2.5 (on 131). Between like-charged cases that differ only in the ion or the ligand, the 2741 changes were off by 67% of their measured mean size, and 92% of the 1754 of a power of ten or more had the right sign. Within one oxidation state, the 2708 changes were off by 67% of their measured mean size, and 92% of the 1736 of a power of ten or more had the right sign. The check of ωB97M-V, whose marks were 2 powers of ten, 50% and 85%, was missed."], "members": [{"member": "Co", "note": "[Co(H₂O)₆]²⁺ + C₆H₁₅NO₃ ⇌ [Co(C₆H₁₅NO₃)(H₂O)₂]²⁺ + 4 H₂O.", "ωB97M-V": 7.5, "PBE0-D3(BJ)": 9.7, "r²SCAN-D4": 8.1}, {"member": "Ni", "note": "[Ni(H₂O)₆]²⁺ + C₆H₁₅NO₃ ⇌ [Ni(C₆H₁₅NO₃)(H₂O)₂]²⁺ + 4 H₂O.", "ωB97M-V": 9.7, "PBE0-D3(BJ)": 11.0, "r²SCAN-D4": 10.2}, {"member": "Cu", "note": "[Cu(H₂O)₆]²⁺ + C₆H₁₅NO₃ ⇌ [Cu(C₆H₁₅NO₃)(H₂O)]²⁺ + 5 H₂O. Its record lists a doubt.", "ωB97M-V": 10.0, "PBE0-D3(BJ)": 14.5, "r²SCAN-D4": 13.0}, {"member": "Zn", "note": "[Zn(H₂O)₆]²⁺ + C₆H₁₅NO₃ ⇌ [Zn(C₆H₁₅NO₃)(H₂O)₂]²⁺ + 4 H₂O.", "ωB97M-V": 6.8, "PBE0-D3(BJ)": 8.8, "r²SCAN-D4": 6.7}], "agreement": {"margin": 0.5, "all methods": {"on_each_member's_sign": {"agree": 4, "disagree": 0}, "on_each_pair's_order": {"agree": 5, "disagree": 0, "too_close_to_tell": 1}}, "PBE0-D3(BJ) against ωB97M-V": {"on_each_member's_sign": {"agree": 4, "disagree": 0}, "on_each_pair's_order": {"agree": 5, "disagree": 0, "too_close_to_tell": 1}, "mean_difference": 2.5, "mean_absolute_difference_as_percent_of_the_mean_size": 29.4, "mean_absolute_difference_in_changes_between_members_as_percent_of_their_mean_size": 83.1}, "r²SCAN-D4 against ωB97M-V": {"on_each_member's_sign": {"agree": 4, "disagree": 0}, "on_each_pair's_order": {"agree": 5, "disagree": 0, "too_close_to_tell": 1}, "mean_difference": 1.0, "mean_absolute_difference_as_percent_of_the_mean_size": 12.4, "mean_absolute_difference_in_changes_between_members_as_percent_of_their_mean_size": 79.7}}}, {"quantity": "log₁₀ K of binding, with no outer waters", "methods_and_checks": ["Single points in def2-TZVPD and SMD water, with any CCSD(T) in a local approximation (DLPNO) and near its basis limit, on B3LYP-D4's structures and vibrations of the lowest forms that a learned potential proposed, at 25 °C. Each species' form was chosen by ωB97M-V, allowing for outer waters, and so needn't be its lowest without them, or in another method. Against 553 binding constants that were measured, or follow from measured constants, ωB97M-V's values with no outer waters were 9.3 powers of ten off on average (185% of their mean size), with a mean error of +9.3. The other methods' average misses were: PBE0-D3(BJ) 10.0, r²SCAN-D4 10.1, LC-ωPBE-D3(BJ) 10.4, CCSD(T) 9.1 (on 188). Between like-charged cases that differ only in the ion or the ligand, the 2741 changes were off by 121% of their measured mean size, and 93% of the 1754 of a power of ten or more had the right sign. Within one oxidation state, the 2708 changes were off by 120% of their measured mean size, and 93% of the 1736 of a power of ten or more had the right sign. The check of ωB97M-V, whose marks were 2 powers of ten, 50% and 85%, was missed."], "members": [{"member": "Co", "note": "[Co(H₂O)₆]²⁺ + C₆H₁₅NO₃ ⇌ [Co(C₆H₁₅NO₃)(H₂O)₂]²⁺ + 4 H₂O.", "ωB97M-V": 10.0, "PBE0-D3(BJ)": 9.8, "r²SCAN-D4": 9.1, "LC-ωPBE-D3(BJ)": 12.5}, {"member": "Ni", "note": "[Ni(H₂O)₆]²⁺ + C₆H₁₅NO₃ ⇌ [Ni(C₆H₁₅NO₃)(H₂O)₂]²⁺ + 4 H₂O.", "ωB97M-V": 11.8, "PBE0-D3(BJ)": 11.4, "r²SCAN-D4": 10.8, "LC-ωPBE-D3(BJ)": 14.4}, {"member": "Cu", "note": "[Cu(H₂O)₆]²⁺ + C₆H₁₅NO₃ ⇌ [Cu(C₆H₁₅NO₃)(H₂O)]²⁺ + 5 H₂O. Its record lists a doubt.", "ωB97M-V": 14.2, "PBE0-D3(BJ)": 15.2, "r²SCAN-D4": 15.0, "LC-ωPBE-D3(BJ)": 18.8}, {"member": "Zn", "note": "[Zn(H₂O)₆]²⁺ + C₆H₁₅NO₃ ⇌ [Zn(C₆H₁₅NO₃)(H₂O)₂]²⁺ + 4 H₂O.", "ωB97M-V": 9.7, "PBE0-D3(BJ)": 9.6, "r²SCAN-D4": 8.0, "LC-ωPBE-D3(BJ)": 12.3}], "agreement": {"margin": 0.5, "all methods": {"on_each_member's_sign": {"agree": 4, "disagree": 0}, "on_each_pair's_order": {"agree": 5, "disagree": 0, "too_close_to_tell": 1}}, "PBE0-D3(BJ) against ωB97M-V": {"on_each_member's_sign": {"agree": 4, "disagree": 0}, "on_each_pair's_order": {"agree": 5, "disagree": 0, "too_close_to_tell": 1}, "mean_difference": 0.075, "mean_absolute_difference_as_percent_of_the_mean_size": 3.7, "mean_absolute_difference_in_changes_between_members_as_percent_of_their_mean_size": 28.1}, "r²SCAN-D4 against ωB97M-V": {"on_each_member's_sign": {"agree": 4, "disagree": 0}, "on_each_pair's_order": {"agree": 5, "disagree": 0, "too_close_to_tell": 1}, "mean_difference": -0.7, "mean_absolute_difference_as_percent_of_the_mean_size": 9.6, "mean_absolute_difference_in_changes_between_members_as_percent_of_their_mean_size": 49.7}, "LC-ωPBE-D3(BJ) against ωB97M-V": {"on_each_member's_sign": {"agree": 4, "disagree": 0}, "on_each_pair's_order": {"agree": 5, "disagree": 0, "too_close_to_tell": 1}, "mean_difference": 3.08, "mean_absolute_difference_as_percent_of_the_mean_size": 26.9, "mean_absolute_difference_in_changes_between_members_as_percent_of_their_mean_size": 41.2}}}, {"quantity": "the product's shortest bond from the centre to that ligand, in Å", "methods_and_checks": ["B3LYP-D4 in C-PCM water, with no outer waters. Each species' form was chosen by ωB97M-V, allowing for outer waters, and so needn't be its lowest without them, or in another method."], "members": [{"member": "Co", "note": "In [Co(C₆H₁₅NO₃)(H₂O)₂]²⁺.", "B3LYP-D4": 2.102}, {"member": "Ni", "note": "In [Ni(C₆H₁₅NO₃)(H₂O)₂]²⁺.", "B3LYP-D4": 2.089}, {"member": "Cu", "note": "In [Cu(C₆H₁₅NO₃)(H₂O)]²⁺.", "B3LYP-D4": 2.023}, {"member": "Zn", "note": "In [Zn(C₆H₁₅NO₃)(H₂O)₂]²⁺.", "B3LYP-D4": 2.148}]}]}